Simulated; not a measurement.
{"material": "amorphous SiO₂/largely crystalline HfO₂ with an oxide layer of 75% Rb and 25% Ga", "family": "dipole layers between amorphous silica and largely crystalline hafnia", "design": {"dopant": "Ga", "codopant": "Rb", "share": 75}, "added_cations_1e14_per_cm2": {"Ga": 1.81, "Rb": 5.44}, "method": "Learned potentials made this structure. NEP89 quenched the two films, and PET-MAD relaxed them, and then, with every mass set to 25 u, melted the middle of the stack at 5000 K, held it at 3200 K for 4.5 ps, cooled it to 1400 K in 9 ps and then to 100 K, and relaxed it. r²SCAN at 500 eV (PAW, Γ point, dipole correction) then relaxed it for up to 12 steps, towards 0.12 eV/Å. Atoms tagged 0 stayed where the potentials put them, and those tagged 2 moved as one body. The undoped stacks' and crystalline oxides' values were calculated beforehand in the DFT code, with the same PAW files. A threshold shift is the vacuum step of a blank, which is the same stack with a layer of HfO₂, less this stack's.", "check_against_measurements": "This method missed its check: for six elements, differences between mean shifts were 0.32 V off, where 0.25 was allowed and predicting no change gives 0.44. That supports a large change's direction, and not its size. The other quantities are unchecked. No measured shift was compared for Ga. No measured shift was compared for Rb.", "limits": "There is no silicon channel, gate metal or fixed charge, and the layer was put at the interface by hand. The potentials have no explicit long-range electrostatics. PET-MAD's energies favour large dipoles more than r²SCAN's do, so it probably exaggerates differences between layers. The slab's free faces can set its gap. The melt's height is fixed by an assumed volume for each oxide, which the added thickness mostly repeats.", "note": "This is one small glass. Its step scatters from glass to glass by 0.6 to 1.2 V, depending on the layer, so only the mean of many is a prediction. A state's shares are as the DFT code divides it among the atoms, and another division would give other shares.", "zero_of_the_shifts": "The blank only adds HfO₂ to HfO₂, which should shift nothing, yet its vacuum step lies 0.26 ± 0.05 V from that of the stack with no layer, for an unknown cause. So the zero of these shifts is unsure by about that much, and those from the blank were mostly more negative than the measured ones.", "threshold_shift_of_all_cells_V": {"mean": -1.394, "standard_error": 0.114, "cells": 125, "mean_from_the_stack_with_no_layer": -1.127}, "r2SCAN": {"vacuum_step_hafnia_less_silica_eV": -2.366, "slab_gap_eV": 2.811, "highest_filled_state_shares": {"O": 0.93, "Si": 0.05, "Hf": 0.0, "Rb": 0.01, "Ga": 0.0}, "lowest_empty_state_shares": {"O": 0.39, "Si": 0.0, "Hf": 0.61, "Rb": 0.0, "Ga": 0.0}, "threshold_shift_V": 0.774, "largest_force_left_eV_per_angstrom": 0.103, "dopants": {"Ga": {"effective_coordination_number": 3.93, "oxygen_bond_angstrom": 1.871, "share_of_its_oxygens_on_Si": 0.14, "share_of_its_oxygens_on_Hf": 0.71}, "Rb": {"effective_coordination_number": 6.47, "oxygen_bond_angstrom": 2.97, "share_of_its_oxygens_on_Si": 0.62, "share_of_its_oxygens_on_Hf": 0.38}}, "Si_O_Si_bridges": 45, "oxygens_on_one_Si": 6, "O_O_bonds": 0}, "structure_from_the_learned_potentials": {"cell_angstrom": [10.5, 10.5, 29.0], "elements": "O O O Si O Si O Si O O O Si Si O Si O Si O O Si O O O Si Si O O O Si Si O Si O Si O Si O Si O Si O O Si O Si O O O O Si O O O O O O O O O O Si O Si O Si O O O O O Si O O O O O Hf O Hf Hf Hf Hf O O O O Hf O O Hf O O Hf O O Hf O O Hf O O O Hf O O O O Hf O Hf Hf O O O Hf O Hf O Hf O Hf O O Hf O O O O O O O O O O Hf Hf O Hf O Hf O O Hf O O O O Rb Rb Rb Rb O Rb Ga Rb O Ga O", "tags": "00010110010111000001011011011100011010101001101101001010110000110101000111112111221121212222221222112111212122122211121211122221211211212212211211111111111111", "positions_angstrom": [[5.747, 2.725, 7.575], [1.735, 3.892, 5.607], [0.318, 4.396, 7.753], [6.04, 3.363, 9.072], [6.294, 5.914, 7.436], [5.808, 4.017, 14.165], [1.196, 3.913, 10.254], [0.259, 4.372, 6.126], [9.318, 0.576, 5.345], [8.475, 6.35, 12.362], [5.131, 6.697, 5.34], [9.908, 8.636, 11.239], [0.483, 5.011, 9.264], [0.292, 2.045, 11.998], [8.843, 1.992, 6.005], [10.344, 5.91, 5.723], [7.461, 5.685, 8.538], [9.013, 8.357, 5.985], [1.593, 8.544, 7.709], [6.826, 7.924, 10.63], [6.5, 4.325, 5.384], [5.634, 8.82, 9.862], [9.912, 10.077, 12.09], [5.953, 2.95, 5.986], [1.502, 8.013, 9.222], [6.256, 7.563, 12.142], [3.918, 0.04, 8.572], [9.604, 5.388, 10.064], [9.144, 5.129, 11.612], [4.265, 8.916, 8.958], [9.634, 3.344, 5.515], [9.035, 6.769, 6.187], [1.346, 0.962, 8.378], [1.009, 3.524, 11.888], [5.946, 2.949, 12.86], [6.416, 5.857, 5.806], [0.298, 8.848, 9.866], [2.049, 9.017, 6.226], [6.421, 2.235, 10.274], [10.226, 0.905, 8.408], [7.001, 6.544, 9.821], [4.352, 7.884, 7.678], [3.193, 3.701, 6.335], [1.371, 6.388, 9.22], [7.223, 6.773, 13.293], [0.735, 9.336, 5.369], [2.989, 8.396, 9.861], [6.646, 5.318, 13.76], [9.304, 1.963, 7.574], [7.1, 2.687, 11.681], [8.743, 6.346, 7.76], [9.842, 10.011, 7.682], [10.398, 4.574, 12.469], [4.4, 3.028, 5.422], [8.283, 8.632, 10.753], [3.531, 5.275, 6.816], [4.841, 4.184, 9.644], [2.383, 3.512, 12.626], [7.236, 1.981, 5.67], [2.794, 10.474, 6.334], [9.833, 9.723, 6.081], [7.792, 6.409, 5.232], [9.621, 1.056, 11.51], [7.998, 3.99, 11.555], [3.943, 6.858, 6.442], [9.657, 1.043, 9.901], [7.516, 4.09, 8.854], [0.165, 7.539, 12.045], [2.828, 7.73, 5.629], [3.059, 2.506, 7.457], [2.815, 0.906, 7.687], [8.135, 1.479, 12.087], [0.557, 7.803, 17.949], [3.959, 3.153, 18.222], [6.322, 3.184, 15.457], [5.682, 8.158, 20.079], [0.479, 5.596, 23.338], [4.59, 5.732, 17.559], [0.27, 1.389, 19.644], [1.815, 3.902, 18.318], [2.23, 8.261, 22.233], [7.478, 5.597, 23.338], [2.043, 4.607, 16.477], [3.596, 0.188, 18.302], [7.48, 6.849, 21.754], [7.433, 8.479, 18.248], [9.228, 8.26, 22.236], [5.756, 2.927, 20.12], [7.477, 4.125, 21.95], [5.726, 3.009, 22.24], [0.478, 9.376, 21.95], [9.227, 4.449, 23.765], [7.48, 0.345, 23.344], [7.476, 1.598, 21.762], [9.402, 9.868, 16.602], [0.479, 0.344, 23.344], [5.733, 9.698, 23.766], [2.229, 4.447, 23.768], [3.44, 5.858, 15.977], [2.117, 2.468, 20.01], [7.481, 9.378, 21.947], [5.605, 5.614, 19.964], [7.304, 6.907, 19.598], [0.808, 10.133, 18.863], [5.724, 1.641, 23.716], [6.317, 0.314, 16.74], [2.227, 6.889, 23.706], [0.71, 6.64, 19.609], [5.728, 6.892, 23.708], [3.977, 5.597, 23.336], [5.814, 4.318, 18.45], [3.975, 4.124, 21.948], [9.226, 9.696, 23.768], [9.23, 1.639, 23.716], [2.21, 9.182, 17.495], [9.277, 7.636, 20.0], [5.658, 9.604, 18.184], [2.226, 1.637, 23.719], [9.45, 9.114, 18.354], [5.726, 4.451, 23.762], [4.062, 1.661, 19.542], [7.459, 5.5, 18.253], [4.11, 8.285, 18.005], [2.226, 3.006, 22.243], [0.478, 6.848, 21.753], [3.979, 6.849, 21.753], [2.231, 9.695, 23.763], [9.024, 1.919, 15.728], [9.231, 6.89, 23.71], [5.862, 0.452, 19.62], [2.294, 7.963, 20.092], [0.478, 1.597, 21.761], [2.592, 7.633, 16.019], [4.356, 4.676, 14.574], [9.226, 3.009, 22.242], [4.02, 6.889, 19.536], [3.976, 1.598, 21.761], [5.731, 8.261, 22.234], [0.174, 4.946, 18.76], [3.981, 0.344, 23.344], [3.983, 9.377, 21.95], [9.241, 2.718, 20.161], [7.508, 1.723, 19.683], [0.478, 4.124, 21.951], [7.598, 7.643, 14.531], [0.568, 2.212, 17.814], [1.519, 10.494, 16.148], [7.279, 10.144, 14.061], [0.047, 8.094, 14.615], [3.655, 5.822, 11.379], [2.992, 2.17, 14.984], [8.909, 0.292, 19.389], [9.185, 4.824, 16.173], [10.404, 0.921, 16.439], [3.634, 1.926, 10.82], [7.183, 2.75, 17.994], [7.294, 1.857, 16.349], [2.522, 5.485, 19.439]]}, "structure_after_r2SCAN": {"cell_angstrom": [10.5, 10.5, 29.0], "elements": "O O O Si O Si O Si O O O Si Si O Si O Si O O Si O O O Si Si O O O Si Si O Si O Si O Si O Si O Si O O Si O Si O O O O Si O O O O O O O O O O Si O Si O Si O O O O O Si O O O O O Hf O Hf Hf Hf Hf O O O O Hf O O Hf O O Hf O O Hf O O Hf O O O Hf O O O O Hf O Hf Hf O O O Hf O Hf O Hf O Hf O O Hf O O O O O O O O O O Hf Hf O Hf O Hf O O Hf O O O O Rb Rb Rb Rb O Rb Ga Rb O Ga O", "tags": "00010110010111000001011011011100011010101001101101001010110000110101000111112111221121212222221222112111212122122211121211122221211211212212211211111111111111", "positions_angstrom": [[5.747, 2.725, 7.575], [1.735, 3.892, 5.607], [0.318, 4.396, 7.753], [6.058, 3.341, 9.062], [6.294, 5.914, 7.436], [5.664, 3.938, 13.985], [1.174, 3.89, 10.25], [0.259, 4.372, 6.126], [9.318, 0.576, 5.345], [8.446, 6.285, 12.35], [5.131, 6.697, 5.34], [9.892, 8.605, 11.183], [0.475, 4.998, 9.26], [0.256, 2.01, 12.008], [8.843, 1.992, 6.005], [10.344, 5.91, 5.723], [7.461, 5.685, 8.538], [9.013, 8.357, 5.985], [1.593, 8.544, 7.709], [6.805, 7.909, 10.62], [6.5, 4.325, 5.384], [5.617, 8.809, 9.866], [9.915, 10.023, 12.072], [5.953, 2.95, 5.986], [1.494, 8.006, 9.215], [6.238, 7.522, 12.131], [3.918, 0.04, 8.572], [9.585, 5.349, 10.048], [9.135, 5.076, 11.591], [4.252, 8.916, 8.952], [9.634, 3.344, 5.515], [9.035, 6.769, 6.187], [1.346, 0.962, 8.378], [0.985, 3.479, 11.874], [5.895, 2.838, 12.739], [6.416, 5.857, 5.806], [0.285, 8.861, 9.829], [2.049, 9.017, 6.226], [6.459, 2.167, 10.192], [10.226, 0.905, 8.408], [6.995, 6.53, 9.824], [4.352, 7.884, 7.678], [3.193, 3.701, 6.335], [1.356, 6.38, 9.222], [7.164, 6.663, 13.256], [0.735, 9.336, 5.369], [2.978, 8.387, 9.857], [6.586, 5.192, 13.64], [9.304, 1.963, 7.574], [7.102, 2.61, 11.612], [8.743, 6.346, 7.76], [9.842, 10.011, 7.682], [10.387, 4.538, 12.469], [4.4, 3.028, 5.422], [8.254, 8.625, 10.759], [3.531, 5.275, 6.816], [4.873, 4.147, 9.676], [2.363, 3.439, 12.599], [7.236, 1.981, 5.67], [2.794, 10.474, 6.334], [9.833, 9.723, 6.081], [7.792, 6.409, 5.232], [9.613, 1.004, 11.5], [8.01, 3.913, 11.541], [3.943, 6.858, 6.442], [9.656, 1.021, 9.898], [7.516, 4.09, 8.854], [0.133, 7.455, 11.923], [2.828, 7.73, 5.629], [3.059, 2.506, 7.457], [2.815, 0.906, 7.687], [8.114, 1.4, 12.049], [0.302, 7.609, 17.575], [3.721, 2.942, 17.843], [6.038, 3.121, 15.342], [5.438, 7.946, 19.716], [0.237, 5.368, 22.966], [4.301, 5.535, 17.222], [0.026, 1.19, 19.276], [1.568, 3.717, 17.962], [1.988, 8.032, 21.861], [7.236, 5.368, 22.966], [1.806, 4.415, 16.13], [3.366, 0.001, 17.939], [7.237, 6.621, 21.382], [7.191, 8.297, 17.896], [8.986, 8.032, 21.864], [5.514, 2.725, 19.746], [7.234, 3.897, 21.578], [5.483, 2.781, 21.868], [0.235, 9.147, 21.578], [8.984, 4.22, 23.393], [7.237, 0.116, 22.972], [7.234, 1.37, 21.39], [9.168, 9.708, 16.237], [0.236, 0.115, 22.972], [5.49, 9.469, 23.393], [1.986, 4.218, 23.396], [3.177, 5.698, 15.636], [1.88, 2.272, 19.65], [7.239, 9.149, 21.575], [5.372, 5.398, 19.579], [7.063, 6.705, 19.212], [0.557, 9.926, 18.529], [5.481, 1.413, 23.344], [6.074, 0.16, 16.388], [1.984, 6.661, 23.334], [0.462, 6.449, 19.232], [5.486, 6.664, 23.336], [3.735, 5.368, 22.964], [5.584, 4.12, 18.051], [3.732, 3.895, 21.576], [8.984, 9.467, 23.396], [8.987, 1.411, 23.344], [1.979, 9.002, 17.179], [9.034, 7.44, 19.634], [5.424, 9.409, 17.817], [1.983, 1.408, 23.347], [9.199, 8.92, 17.969], [5.483, 4.223, 23.39], [3.828, 1.469, 19.171], [7.203, 5.33, 17.845], [3.89, 8.093, 17.656], [1.984, 2.778, 21.871], [0.236, 6.62, 21.381], [3.736, 6.621, 21.38], [1.988, 9.466, 23.391], [8.784, 1.754, 15.395], [8.988, 6.662, 23.338], [5.624, 0.245, 19.252], [2.06, 7.773, 19.709], [0.236, 1.368, 21.389], [2.362, 7.473, 15.704], [4.214, 4.634, 14.262], [8.984, 2.78, 21.87], [3.783, 6.676, 19.158], [3.733, 1.369, 21.389], [5.489, 8.032, 21.862], [-0.075, 4.76, 18.391], [3.738, 0.116, 22.971], [3.74, 9.148, 21.577], [9.002, 2.508, 19.804], [7.271, 1.507, 19.328], [0.236, 3.895, 21.579], [7.532, 7.46, 14.541], [0.341, 2.021, 17.46], [1.295, 10.322, 15.844], [7.266, 9.933, 13.839], [-0.126, 7.807, 14.458], [3.622, 5.786, 11.3], [2.998, 1.914, 14.85], [8.671, 0.106, 18.991], [8.989, 4.655, 15.787], [10.178, 0.752, 16.074], [3.631, 1.925, 10.766], [6.999, 2.567, 17.678], [7.069, 1.699, 16.034], [2.264, 5.289, 19.095]]}, "run_times": ["melt and quench of 2 cells with the learned potential PET-MAD, 64 runs (158 atoms): 2,617 to 5,335 s each on 4 vCPUs (AMD EPYC, Intel Xeon).", "r²SCAN relaxation, 125 runs (158 atoms): 124 to 1,173 s each on 16 vCPUs (AMD EPYC, Intel Xeon).", "HSE06 single point, 4 runs (158 atoms): 615 to 832 s each on 16 vCPUs (Intel Xeon)."]}